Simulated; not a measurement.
{"material": "amorphous SiO₂/largely crystalline HfO₂ with an oxide layer of 50% Ga and 50% V", "family": "dipole layers between amorphous silica and largely crystalline hafnia", "design": {"dopant": "V", "codopant": "Ga", "share": 50}, "added_cations_1e14_per_cm2": {"Ga": 3.63, "V": 3.63}, "method": "Learned potentials made this structure. NEP89 quenched the two films, and PET-MAD relaxed them, and then, with every mass set to 25 u, melted the middle of the stack at 5000 K, held it at 3200 K for 4.5 ps, cooled it to 1400 K in 9 ps and then to 100 K, and relaxed it. r²SCAN at 500 eV (PAW, Γ point, dipole correction) then relaxed it for up to 12 steps, towards 0.12 eV/Å. Atoms tagged 0 stayed where the potentials put them, and those tagged 2 moved as one body. The undoped stacks' and crystalline oxides' values were calculated beforehand in the DFT code, with the same PAW files. A threshold shift is the vacuum step of a blank, which is the same stack with a layer of HfO₂, less this stack's.", "check_against_measurements": "This method missed its check: for six elements, differences between mean shifts were 0.32 V off, where 0.25 was allowed and predicting no change gives 0.44. That supports a large change's direction, and not its size. The other quantities are unchecked. No measured shift was compared for Ga. No measured shift was compared for V.", "limits": "There is no silicon channel, gate metal or fixed charge, and the layer was put at the interface by hand. The potentials have no explicit long-range electrostatics. PET-MAD's energies favour large dipoles more than r²SCAN's do, so it probably exaggerates differences between layers. The slab's free faces can set its gap. The melt's height is fixed by an assumed volume for each oxide, which the added thickness mostly repeats.", "note": "This is one small glass. Its step scatters from glass to glass by 0.6 to 1.2 V, depending on the layer, so only the mean of many is a prediction. A state's shares are as the DFT code divides it among the atoms, and another division would give other shares.", "zero_of_the_shifts": "The blank only adds HfO₂ to HfO₂, which should shift nothing, yet its vacuum step lies 0.26 ± 0.05 V from that of the stack with no layer, for an unknown cause. So the zero of these shifts is unsure by about that much, and those from the blank were mostly more negative than the measured ones. This layer's mean shift is negative from the blank and positive from the stack with no layer, so the calculation doesn't show which way it moves a threshold.", "threshold_shift_of_all_cells_V": {"mean": -0.063, "standard_error": 0.073, "cells": 124, "mean_from_the_stack_with_no_layer": 0.216}, "r2SCAN": {"vacuum_step_hafnia_less_silica_eV": -1.368, "slab_gap_eV": 2.075, "highest_filled_state_shares": {"Si": 0.0, "O": 0.95, "Hf": 0.05, "Ga": 0.0, "V": 0.0}, "lowest_empty_state_shares": {"Si": 0.02, "O": 0.25, "Hf": 0.0, "Ga": 0.0, "V": 0.73}, "threshold_shift_V": -0.14, "largest_force_left_eV_per_angstrom": 0.109, "dopants": {"Ga": {"effective_coordination_number": 4.18, "oxygen_bond_angstrom": 1.871, "share_of_its_oxygens_on_Si": 0.13, "share_of_its_oxygens_on_Hf": 0.67}, "V": {"effective_coordination_number": 3.95, "oxygen_bond_angstrom": 1.735, "share_of_its_oxygens_on_Si": 0.47, "share_of_its_oxygens_on_Hf": 0.29}}, "Si_O_Si_bridges": 42, "oxygens_on_one_Si": 12, "O_O_bonds": 0}, "structure_from_the_learned_potentials": {"cell_angstrom": [10.5, 10.5, 30.0], "elements": "Si O O O O O O Si O Si O O Si O Si Si O O O O O O O Si O Si Si Si O Si O O Si O Si O O O Si Si O O O O O O Si Si O O O O O O Si Si O O O O O Si Si O O O O Si O Si O Si O Hf Hf O Hf Hf Hf O O Hf Hf O O Hf Hf O Hf O O O O O O O Hf O Hf Hf O O O Hf O O O O O O Hf O O Hf O O O Hf O O O Hf O O O Hf O Hf O O O O O O O Hf Hf O Hf Hf O O O O O Ga V V O O O O O O O Ga O Ga O O V O Ga O O V O O", "tags": "000101010101000101100110101010011100000101101001111000110010110010111110122221212221221211212122211112212211221111111222222112211121212112212111111111111111111111111111", "positions_angstrom": [[4.192, 7.309, 6.62], [10.113, 2.678, 7.296], [5.676, 0.878, 5.498], [6.736, 3.341, 12.235], [7.445, 2.252, 7.003], [5.09, 5.232, 12.043], [2.158, 2.069, 6.774], [5.123, 8.914, 12.184], [2.629, 6.923, 6.392], [2.341, 2.366, 13.168], [1.363, 6.406, 8.72], [2.44, 5.649, 11.02], [7.486, 5.762, 8.954], [6.693, 7.176, 8.841], [5.198, 10.013, 6.317], [8.815, 0.219, 10.101], [8.448, 8.192, 6.753], [7.778, 1.472, 13.708], [7.475, 3.847, 14.646], [10.499, 6.681, 6.352], [5.989, 3.708, 5.63], [3.798, 3.427, 10.405], [9.26, 3.534, 12.584], [3.377, 1.341, 7.57], [0.938, 7.797, 10.824], [1.363, 6.176, 7.092], [0.054, 8.813, 11.707], [5.959, 2.256, 6.38], [5.756, 10.364, 12.503], [1.162, 3.162, 7.456], [6.44, 9.789, 7.338], [6.181, 7.765, 12.709], [1.105, 6.27, 10.314], [10.201, 10.138, 10.793], [8.837, 1.728, 7.6], [5.156, 6.067, 6.26], [8.263, 9.516, 9.156], [6.666, 4.734, 8.0], [5.213, 7.354, 9.458], [8.243, 3.94, 16.07], [4.788, 8.552, 5.713], [7.829, 9.472, 13.751], [4.685, 5.858, 9.759], [4.737, 2.256, 7.48], [7.884, 0.449, 11.368], [1.644, 3.34, 9.011], [6.424, 5.077, 6.406], [7.302, 0.218, 12.836], [2.491, 6.839, 13.574], [2.761, 3.071, 15.74], [7.956, 2.73, 17.091], [8.926, 6.031, 8.27], [8.643, 1.626, 9.208], [3.774, 10.405, 6.986], [7.884, 3.022, 13.326], [6.66, 4.887, 11.809], [4.245, 7.67, 8.217], [7.83, 5.786, 5.905], [4.978, 8.463, 10.627], [1.404, 4.589, 6.769], [10.459, 5.743, 13.43], [9.544, 5.124, 12.292], [8.938, 6.659, 6.76], [8.978, 0.225, 6.988], [0.94, 9.153, 13.062], [2.813, 1.052, 9.067], [10.282, 5.414, 10.846], [2.552, 2.398, 10.063], [2.072, 1.91, 11.568], [3.921, 4.982, 10.877], [7.343, 5.048, 10.358], [8.029, 9.513, 7.546], [6.475, 7.032, 18.599], [9.603, 1.502, 24.076], [4.355, 9.335, 22.975], [0.856, 7.896, 24.499], [6.104, 1.5, 24.076], [0.651, 3.092, 19.197], [9.603, 6.751, 24.075], [4.374, 9.51, 20.895], [2.605, 8.218, 22.682], [7.852, 9.338, 22.978], [2.604, 6.748, 24.072], [4.251, 4.186, 20.862], [0.85, 5.455, 24.441], [0.854, 4.084, 22.973], [9.608, 5.838, 20.343], [7.849, 5.458, 24.448], [2.63, 10.352, 20.27], [0.809, 9.455, 20.873], [7.855, 2.65, 24.502], [7.904, 7.084, 20.617], [6.104, 2.97, 22.687], [7.497, 8.619, 16.865], [7.855, 7.899, 24.502], [4.353, 7.896, 24.501], [7.852, 4.088, 22.976], [9.279, 2.113, 19.656], [7.956, 8.459, 18.957], [5.919, 0.273, 20.369], [7.856, 9.862, 20.743], [2.604, 2.968, 22.681], [4.352, 2.647, 24.5], [6.463, 6.773, 16.617], [7.849, 0.208, 24.451], [9.592, 0.248, 22.491], [4.037, 1.188, 19.722], [9.81, 3.847, 15.588], [0.856, 2.646, 24.5], [2.599, 0.244, 22.49], [2.73, 5.674, 20.23], [2.23, 9.058, 18.666], [4.337, 6.746, 20.432], [4.616, 3.041, 19.217], [3.497, 1.521, 13.97], [9.616, 7.216, 18.755], [2.283, 8.526, 15.595], [0.854, 9.334, 22.974], [9.602, 8.222, 22.687], [6.099, 0.247, 22.49], [0.85, 0.205, 24.443], [4.354, 4.085, 22.974], [2.6, 5.494, 22.489], [6.439, 2.114, 19.777], [2.848, 6.405, 18.012], [6.104, 6.748, 24.075], [6.098, 5.497, 22.489], [6.159, 5.956, 20.36], [6.033, 4.505, 18.919], [1.028, 6.8, 20.336], [4.354, 0.205, 24.446], [4.546, 2.934, 17.21], [6.105, 8.221, 22.687], [1.187, 1.333, 20.043], [9.591, 5.498, 22.49], [7.833, 3.425, 18.947], [9.763, 0.361, 20.391], [9.603, 2.972, 22.687], [2.604, 1.498, 24.073], [3.359, 4.735, 16.825], [4.353, 5.454, 24.445], [2.637, 3.988, 18.804], [7.896, 4.494, 20.801], [0.844, 4.289, 20.829], [9.713, 9.686, 18.825], [6.037, 9.794, 16.847], [3.987, 1.566, 15.806], [0.923, 3.144, 15.704], [7.723, 7.063, 14.806], [7.785, 5.267, 16.852], [5.558, 0.752, 15.873], [0.973, 2.23, 14.158], [9.216, 8.01, 12.192], [3.061, 0.554, 16.589], [6.361, 9.95, 18.668], [1.631, 5.256, 13.884], [2.612, 3.965, 13.078], [3.148, 8.095, 17.294], [1.552, 5.008, 15.735], [7.943, 5.738, 12.543], [2.338, 8.442, 13.912], [0.733, 2.42, 17.213], [0.579, 8.29, 19.232], [9.665, 4.473, 18.825], [4.852, 8.369, 16.706], [7.814, 7.766, 13.34], [3.769, 8.99, 13.059], [4.848, 5.707, 16.078]]}, "structure_after_r2SCAN": {"cell_angstrom": [10.5, 10.5, 30.0], "elements": "Si O O O O O O Si O Si O O Si O Si Si O O O O O O O Si O Si Si Si O Si O O Si O Si O O O Si Si O O O O O O Si Si O O O O O O Si Si O O O O O Si Si O O O O Si O Si O Si O Hf Hf O Hf Hf Hf O O Hf Hf O O Hf Hf O Hf O O O O O O O Hf O Hf Hf O O O Hf O O O O O O Hf O O Hf O O O Hf O O O Hf O O O Hf O Hf O O O O O O O Hf Hf O Hf Hf O O O O O Ga V V O O O O O O O Ga O Ga O O V O Ga O O V O O", "tags": "000101010101000101100110101010011100000101101001111000110010110010111110122221212221221211212122211112212211221111111222222112211121212112212111111111111111111111111111", "positions_angstrom": [[4.192, 7.309, 6.62], [10.113, 2.678, 7.296], [5.676, 0.878, 5.498], [6.806, 3.343, 12.25], [7.445, 2.252, 7.003], [5.128, 5.206, 12.052], [2.158, 2.069, 6.774], [5.2, 8.956, 12.148], [2.629, 6.923, 6.392], [2.503, 2.39, 13.121], [1.363, 6.406, 8.72], [2.463, 5.657, 11.017], [7.486, 5.762, 8.954], [6.693, 7.176, 8.841], [5.198, 10.013, 6.317], [8.856, 0.22, 10.076], [8.448, 8.192, 6.753], [7.895, 1.492, 13.693], [7.67, 3.891, 14.61], [10.499, 6.681, 6.352], [5.989, 3.708, 5.63], [3.825, 3.438, 10.37], [9.353, 3.551, 12.517], [3.377, 1.341, 7.57], [1.014, 7.825, 10.807], [1.363, 6.176, 7.092], [0.121, 8.866, 11.643], [5.959, 2.256, 6.38], [5.839, 10.404, 12.47], [1.162, 3.162, 7.456], [6.44, 9.789, 7.338], [6.221, 7.803, 12.722], [1.14, 6.291, 10.31], [10.283, 10.168, 10.698], [8.837, 1.728, 7.6], [5.156, 6.067, 6.26], [8.263, 9.516, 9.156], [6.666, 4.734, 8.0], [5.213, 7.354, 9.458], [8.535, 4.014, 15.973], [4.788, 8.552, 5.713], [7.885, 9.491, 13.742], [4.694, 5.871, 9.787], [4.737, 2.256, 7.48], [7.985, 0.452, 11.378], [1.644, 3.34, 9.011], [6.424, 5.077, 6.406], [7.38, 0.25, 12.832], [2.526, 6.919, 13.505], [2.997, 3.151, 15.6], [8.268, 2.806, 17.002], [8.926, 6.031, 8.27], [8.643, 1.626, 9.208], [3.774, 10.405, 6.986], [8.001, 3.036, 13.293], [6.701, 4.88, 11.802], [4.245, 7.67, 8.217], [7.83, 5.786, 5.905], [5.034, 8.499, 10.599], [1.404, 4.589, 6.769], [10.52, 5.803, 13.358], [9.594, 5.149, 12.245], [8.938, 6.659, 6.76], [8.978, 0.225, 6.988], [0.974, 9.22, 13.014], [2.813, 1.052, 9.067], [10.303, 5.45, 10.795], [2.578, 2.406, 10.046], [2.153, 1.902, 11.554], [3.941, 4.975, 10.898], [7.349, 5.015, 10.338], [8.029, 9.513, 7.546], [6.772, 7.141, 18.482], [9.966, 1.602, 23.916], [4.718, 9.436, 22.815], [1.219, 7.997, 24.34], [6.467, 1.6, 23.917], [0.992, 3.183, 19.086], [9.966, 6.852, 23.915], [4.726, 9.616, 20.735], [2.968, 8.319, 22.523], [8.216, 9.438, 22.818], [2.967, 6.848, 23.912], [4.602, 4.268, 20.692], [1.214, 5.556, 24.282], [1.217, 4.185, 22.814], [9.956, 5.947, 20.19], [8.212, 5.558, 24.289], [2.987, 10.457, 20.119], [1.166, 9.542, 20.712], [8.218, 2.751, 24.342], [8.249, 7.173, 20.452], [6.467, 3.071, 22.527], [7.798, 8.666, 16.715], [8.218, 8.0, 24.343], [4.716, 7.997, 24.341], [8.215, 4.188, 22.817], [9.631, 2.21, 19.564], [8.296, 8.549, 18.797], [6.267, 0.364, 20.203], [8.204, 9.947, 20.572], [2.967, 3.068, 22.522], [4.715, 2.748, 24.341], [6.734, 6.825, 16.518], [8.212, 0.309, 24.291], [9.955, 0.349, 22.332], [4.387, 1.274, 19.532], [10.078, 3.899, 15.442], [1.219, 2.747, 24.34], [2.962, 0.344, 22.33], [3.064, 5.771, 20.082], [2.571, 9.162, 18.517], [4.67, 6.83, 20.302], [4.955, 3.134, 19.044], [3.755, 1.618, 13.849], [9.961, 7.312, 18.597], [2.457, 8.63, 15.508], [1.217, 9.435, 22.814], [9.966, 8.323, 22.527], [6.462, 0.348, 22.331], [1.214, 0.306, 24.284], [4.717, 4.186, 22.814], [2.963, 5.594, 22.33], [6.763, 2.216, 19.656], [3.153, 6.505, 17.865], [6.467, 6.849, 23.916], [6.461, 5.597, 22.329], [6.486, 6.033, 20.21], [6.377, 4.59, 18.751], [1.373, 6.905, 20.18], [4.717, 0.306, 24.286], [4.828, 3.017, 17.024], [6.468, 8.322, 22.528], [1.532, 1.431, 19.926], [9.954, 5.598, 22.33], [8.18, 3.495, 18.855], [10.119, 0.44, 20.237], [9.966, 3.073, 22.527], [2.967, 1.599, 23.914], [3.606, 4.829, 16.671], [4.716, 5.555, 24.285], [2.967, 4.078, 18.645], [8.239, 4.597, 20.656], [1.218, 4.396, 20.682], [10.059, 9.783, 18.662], [6.351, 9.862, 16.681], [4.28, 1.658, 15.675], [1.175, 3.168, 15.622], [7.946, 7.091, 14.704], [8.115, 5.364, 16.733], [5.837, 0.81, 15.699], [1.192, 2.159, 14.144], [9.248, 8.087, 12.078], [3.361, 0.644, 16.463], [6.713, 10.064, 18.49], [1.694, 5.315, 13.804], [2.67, 4.006, 12.994], [3.444, 8.194, 17.139], [1.773, 5.074, 15.646], [7.996, 5.754, 12.49], [2.403, 8.525, 13.832], [0.985, 2.454, 17.127], [0.922, 8.39, 19.066], [10.014, 4.565, 18.695], [5.143, 8.455, 16.54], [7.901, 7.809, 13.257], [3.804, 9.071, 12.95], [5.124, 5.775, 15.946]]}, "run_times": ["melt and quench of 2 cells with the learned potential PET-MAD, 64 runs (168 atoms): 2,579 to 6,578 s each on 4 vCPUs (AMD EPYC, Intel Xeon).", "r²SCAN relaxation, 128 runs (168 atoms): 126 to 1,663 s each on 16 vCPUs (AMD EPYC, Intel Xeon).", "HSE06 single point, 4 runs (168 atoms): 616 to 1,709 s each on 16 vCPUs (AMD EPYC, Intel Xeon)."]}